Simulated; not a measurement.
{"formula": "Tl2InVCl6", "space_group": "P-1", "property": "magnetic ground state among collinear orders", "method": {"name": "r²SCAN+U+rVV10 (U = 1 eV on V)", "program": "dft", "known_error": "On oxides and halides with a U in our tests, it told rightly whether a magnet has a net moment or is an antiferromagnet in 158 of 184, missed measured ordered moments by 0.3 μB on average, and gave an order to 10 of 11 that really have none. Its competing phases and elements may have used any of our builds. Put on one zero, their energies agreed within 0.13 meV per atom in nine of ten, but about one magnetic run in fifty ended in another state."}, "notes": ["The moments are spins alone, and a site's is that within a sphere whose radius is about 0.4 of its atom's shortest bond.", "The values with spin–orbit coupling rest on a further run, with no atom moved and the spins started along c. All the others leave it out.", "The crystal's structure is within 0.1 Å of space group R-3.", "In our tests on five chlorides and bromides, the gap in r²SCAN with a U was up to 1.5 eV too narrow.", "With a U, an order of the d orbitals can distort a crystal far more than it really does."], "caution": "Some of these results are doubtful; see the notes after them.", "structure": {"cell": {"a": 6.877, "b": 6.949, "c": 6.952, "alpha": 68.17, "beta": 68.23, "gamma": 68.52}, "sites": [["Tl", "2i", 0.2476, 0.2514, 0.2484], ["In", "1a", 0, 0, 0], ["V", "1h", 0.5, 0.5, 0.5], ["Cl", "2i", 0.1869, 0.6806, 0.3665], ["Cl", "2i", 0.3129, 0.6313, 0.8131], ["Cl", "2i", 0.3707, 0.1857, 0.6819]], "relaxed_in": "r²SCAN+U+rVV10 (U = 1 eV on V)", "starting_structure": "a calculated one from the Alexandria database"}, "values": {"magnetic_order": "antiferromagnetic", "kind_of_order_is_decided_in_this_method": true, "net_moment_μB_per_formula_unit": 0.0, "site_moments_μB": {"V": [1.76, -1.76]}, "with_spin_orbit": {"sizes_of_spin_moments_μB": {"V": 1.76}}, "without_it_on_the_same_k_points": {"sizes_of_spin_moments_μB": {"V": 1.76}}, "list_of_orders": [{"order": "the ground state's order (spins opposed in none of the V–V pairs at 6.88 Å and half at 6.95 Å)", "energy_meV_per_magnetic_atom": -0.6}, {"order": "spins opposed in all of the V–V pairs at 6.88 Å and half at 6.95 Å", "energy_meV_per_magnetic_atom": -0.5}, {"order": "spins opposed in all of the V–V pairs at 6.88 Å and none at 6.95 Å", "energy_meV_per_magnetic_atom": -0.3}, {"order": "spins opposed in all of the V–V pairs at 6.88 Å and all at 6.95 Å", "energy_meV_per_magnetic_atom": -0.3}, {"order": "parallel spins", "energy_meV_per_magnetic_atom": 0}]}, "ground_state": {"method": "r²SCAN+U+rVV10", "program": "dft", "energy_above_hull_meV_per_atom": 99}, "notes_on_the_results": {"notes": ["By their coarse meshes of k-points, the list's energies can be several meV off.", "The lowest orders that were compared lie within 1 meV per magnetic atom of each other, so in this method the crystal would order only below about 10 K, if at all, unless other pairs of spins couple more strongly.", "The crystal's relaxation began in space group R-3 with 10 atoms in the primitive cell, and didn't keep that symmetry.", "Spins are parallel out to 6.88 Å, and opposed in half of the V–V pairs at 6.95 Å and in all at 7.76 Å. The spins form alternating (001) layers, 6.2 Å apart. With its spins parallel, the net moment is 2.00 μB per formula unit, which counts the spin outside the spheres too.", "This is the lowest state found from 12 collinear starts. The list's distances and energies, per V, are from rougher runs with fewer k-points, on the structure relaxed from parallel spins. With the full k-points, and relaxed only where that promised a gain, this state lies 0.6 meV per V below parallel spins. Relaxing this order promised next to no gain, so its structure is the one to which the parallel start relaxed. The list leaves out further states, from −0.1 up.", "The electrons with a U may settle in several states, and this is the lowest that a search found in this cell. The orbitals with a U have less symmetry than the starting structure, and the atoms were free to follow. A run that starts from free atoms' orbitals, with high parallel spins, ends instead in a metal. That lies 32 meV per atom above the lowest state that a search of the orbitals finds, with both on a starting guess that a learned potential had relaxed and DFT hadn't."]}}